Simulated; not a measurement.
{"formula": "Sc2CrC2", "space_group": "C2/m", "property": "magnetic ground state among collinear orders", "method": {"name": "r²SCAN", "program": "dft", "known_error": "On metals of V to Ni other than oxides and halides in our tests, it told rightly whether a magnet has a net moment or is an antiferromagnet in 82 of 96, made strong magnets' net moments 14% too large on average, and gave moments to 13 of 22 that have no magnetic order. Its competing phases and elements may have used any of our builds. Put on one zero, their energies agreed within 0.13 meV per atom in nine of ten, but about one magnetic run in fifty ended in another state."}, "notes": ["The moments are spins alone, and a site's is that within a sphere whose radius is about 0.4 of its atom's shortest bond.", "A label such as Sc1 counts that element's sites, in the structure's order.", "r²SCAN puts the magnetic metals Cr, Fe and Co too low in energy beside many of their compounds, so one that has been made can seem unstable, most of all where that element is among its competing phases.", "Plain r²SCAN's moments in the antiferromagnetic metals that we tested were about right where the measured ones are large, but 1 to 2 μB too high where those are about 2 μB or less. Plain r²SCAN also gives moments, small or large, to many metals that have no magnetic order."], "caution": "Some of these results are doubtful; see the notes after them.", "values": {"magnetic_order": "antiferromagnetic", "kind_of_order_is_decided_in_this_method": true, "net_moment_μB_per_formula_unit": 0.0, "site_moments_μB": {"Sc1": [0.07, -0.07], "Cr": [1.07, -1.07], "C1": [0.09, -0.09], "C2": [0.12, -0.12]}, "list_of_orders": [{"order": "the ground state's order (spins opposed in none of the Cr–Cr pairs at 2.55 Å, all at 4.07 Å, none at 4.83 Å and all at 6.28 Å)", "energy_meV_per_magnetic_atom": -31}, {"order": "spins opposed in none of the Cr–Cr pairs at 2.55 Å, all at 4.07 Å, all at 4.83 Å and none at 6.28 Å", "energy_meV_per_magnetic_atom": -30}, {"order": "spins opposed in none of the Cr–Cr pairs at 2.55 Å, none at 4.07 Å, all at 4.83 Å and all at 6.28 Å", "energy_meV_per_magnetic_atom": -12.7}, {"order": "parallel spins", "energy_meV_per_magnetic_atom": 0}, {"order": "spins opposed in all of the Cr–Cr pairs at 2.55 Å, all at 4.07 Å, all at 4.83 Å and none at 6.28 Å", "energy_meV_per_magnetic_atom": 45}]}, "structure": {"cell": {"a": 10.307, "b": 4.695, "c": 6.271, "beta": 116.78}, "sites": [["Sc", "4i", 0.0249, 0, 0.2622], ["Sc", "4i", 0.3244, 0, 0.8914], ["Cr", "4i", 0.3619, 0, 0.377], ["C", "4i", 0.1824, 0, 0.1103], ["C", "4i", 0.4916, 0, 0.7235]], "relaxed_in": "r²SCAN", "starting_structure": "a calculated one from the Alexandria database"}, "ground_state": {"method": "r²SCAN", "program": "dft", "energy_above_hull_meV_per_atom": 67}, "notes_on_the_results": {"notes": ["By their coarse meshes of k-points, the list's energies can be several meV off.", "Spins are parallel out to 2.55 Å, and opposed in all of the Cr–Cr pairs at 4.05 Å and in none at 4.70 Å.", "This is the lowest state found from 18 collinear starts. The list's distances and energies, per Cr, are from rougher runs with fewer k-points, on the structure relaxed from parallel spins. With the two compared states relaxed and with the full k-points, this state lies 32 meV per Cr below parallel spins. The list leaves out further states, from +22 up."]}}